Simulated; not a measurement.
{"formula": "NH4Al(CO3)(OH)2", "space_group": "Pnma", "property": "electric field gradients and quadrupole couplings", "method": {"name": "r²SCAN+rVV10", "program": "dft", "known_error": "In our tests on 74 crystals, 83 quadrupole couplings of various elements lay typically 10% from the measured ones, and within 25% four times in five, though small ones can be far off."}, "notes": ["The gradients are for atoms at rest. Vzz is the tensor's principal value of largest size. A coupling is the size of eQVzz/h, for the isotope's tabulated quadrupole moment Q (Stone, IAEA, INDC(NDS)-0833, 2021). A site's number counts its element's sites in the structure's order.", "Our tests had no ²H, and no ¹⁴N in a molecule. Where water or a CH₃, NH₃ or NH₄ group turns, a measured coupling is an average, and can be far smaller.", "The remaining notes are on the crystal's structure and ground state.", "The gap in r²SCAN+rVV10 is typically 20 to 30% too narrow, by our tests."], "caution": "Some of these results are doubtful; see the notes after them.", "structure": {"cell": {"a": 5.7, "b": 6.488, "c": 11.863}, "sites": [["N", "4c", 0.2324, 0.25, 0.1041], ["H", "4c", 0.0561, 0.25, 0.0833], ["H", "4c", 0.334, 0.25, 0.0323], ["H", "8d", 0.2334, 0.6225, 0.6541], ["H", "8d", 0.2384, 0.5279, 0.8338], ["Al", "4c", 0.484, 0.25, 0.7504], ["C", "4c", 0.2375, 0.25, 0.5387], ["O", "4c", 0.0373, 0.25, 0.5911], ["O", "4c", 0.2424, 0.25, 0.4317], ["O", "4c", 0.4313, 0.25, 0.5945], ["O", "8d", 0.2337, 0.058, 0.7664]], "relaxed_in": "r²SCAN+rVV10", "starting_structure": "a calculated one from the Materials Cloud three-dimensional crystals database, as copied in the data set Massive Atomic Diversity"}, "values": {"sites": {"N": {"Vzz_1e21_V_per_m2": -0.3, "asymmetry": 0.94, "isotope": "14N", "quadrupole_coupling_size_MHz": 0.15, "highest_NQR_line_MHz": 0.148}, "H1": {"Vzz_1e21_V_per_m2": 2.62, "asymmetry": 0.01, "isotope": "2H", "quadrupole_coupling_size_MHz": 0.181, "highest_NQR_line_MHz": 0.136}, "H2": {"Vzz_1e21_V_per_m2": 2.81, "asymmetry": 0.02, "isotope": "2H", "quadrupole_coupling_size_MHz": 0.194, "highest_NQR_line_MHz": 0.147}, "H3": {"Vzz_1e21_V_per_m2": 2.59, "asymmetry": 0.01, "isotope": "2H", "quadrupole_coupling_size_MHz": 0.179, "highest_NQR_line_MHz": 0.135}, "H4": {"Vzz_1e21_V_per_m2": 3.7, "asymmetry": 0.04, "isotope": "2H", "quadrupole_coupling_size_MHz": 0.256, "highest_NQR_line_MHz": 0.194}, "Al": {"Vzz_1e21_V_per_m2": -0.58, "asymmetry": 0.04, "Vzz_axis": "along a", "isotope": "27Al", "quadrupole_coupling_size_MHz": 2.04, "highest_NQR_line_MHz": 0.611}, "C": {"Vzz_1e21_V_per_m2": 2.82, "asymmetry": 0.37}, "O1": {"Vzz_1e21_V_per_m2": 12.6, "asymmetry": 0.51, "isotope": "17O", "quadrupole_coupling_size_MHz": 7.8, "highest_NQR_line_MHz": 2.24}, "O2": {"Vzz_1e21_V_per_m2": -12.7, "asymmetry": 0.85, "isotope": "17O", "quadrupole_coupling_size_MHz": 7.86, "highest_NQR_line_MHz": 2.13}, "O3": {"Vzz_1e21_V_per_m2": 12.8, "asymmetry": 0.69, "isotope": "17O", "quadrupole_coupling_size_MHz": 7.93, "highest_NQR_line_MHz": 2.21}, "O4": {"Vzz_1e21_V_per_m2": 10.9, "asymmetry": 0.44, "isotope": "17O", "quadrupole_coupling_size_MHz": 6.75, "highest_NQR_line_MHz": 1.96}}}, "ground_state": {"method": "r²SCAN+rVV10", "program": "dft", "energy_above_hull_meV_per_atom": 0, "magnetic_order": "none"}, "notes_on_the_results": {"notes": ["Among the atoms of Al, Vzz lies along 2 different directions.", "By Löwdin's projections, Al's p orbital along the axis of Vzz holds 0.40 electrons, and the two across it 0.40 each on average. These counts move charge from anions to cations, so they compare only between sites with like neighbours, and to about 0.03 electron. In our tests an imbalance of under 0.2 electron followed the gradient poorly.", "Where the asymmetry is near 1, Vzz's sign and axis say little."]}, "run_times": {"this_property": ["r²SCAN+rVV10 single point with electric field gradients (56 atoms, 100 k-points): 13 s on 16 vCPUs (AMD EPYC).", "r²SCAN+rVV10 single point (56 atoms, 100 k-points): 22 s on 16 vCPUs (AMD EPYC).", "Together these used 9.3 vCPU-minutes."]}}